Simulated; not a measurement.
{"material": "amorphous SiO₂/largely crystalline HfO₂ with an oxide layer of 75% Pm and 25% Ce", "family": "dipole layers between amorphous silica and largely crystalline hafnia", "design": {"dopant": "Ce", "codopant": "Pm", "share": 75}, "added_cations_1e14_per_cm2": {"Ce": 1.81, "Pm": 5.44}, "method": "Learned potentials made this structure. NEP89 quenched the two films, and PET-MAD relaxed them, and then, with every mass set to 25 u, melted the middle of the stack at 5000 K, held it at 3200 K for 4.5 ps, cooled it to 1400 K in 9 ps and then to 100 K, and relaxed it. r²SCAN in our DFT code at 500 eV (PAW, Γ point, dipole correction) then relaxed it for up to 12 steps, towards 0.12 eV/Å. Atoms tagged 0 stayed where the potentials put them, and those tagged 2 moved as one body. The undoped stacks' and crystalline oxides' values were calculated beforehand in our DFT code, with the same PAW files. A threshold shift is the vacuum step of a blank, which is the same stack with a layer of HfO₂, less this stack's. The learned potential is poor for open 4f shells, so it melted La in place of Pm, and only the DFT relaxation tells the two apart. There Pm is trivalent, with its 4f electrons held in the core, so their levels are left out of the gap.", "check_against_measurements": "This method missed its check: for six elements, differences between mean shifts were 0.32 V off, where 0.25 was allowed and predicting no change gives 0.44. That supports a large change's direction, and not its size. The other quantities are unchecked. No measured shift was compared for Ce. No measured shift was compared for Pm.", "limits": "There is no silicon channel, gate metal or fixed charge, and the layer was put at the interface by hand. The potentials have no explicit long-range electrostatics. PET-MAD's energies favour large dipoles more than r²SCAN's do, so it probably exaggerates differences between layers. The slab's free faces can set its gap. The melt's height is fixed by an assumed volume for each oxide, which the added thickness mostly repeats.", "note": "This is one small glass. Its step scatters from glass to glass by 0.6 to 1.2 V, depending on the layer, so only the mean of many is a prediction. A state's shares are as our DFT code divides it among the atoms, and another division would give other shares.", "caution": "Some of these results are doubtful; see the notes after them.", "zero_of_the_shifts": "The blank only adds HfO₂ to HfO₂, which should shift nothing, yet its vacuum step lies 0.26 ± 0.05 V from that of the stack with no layer, for an unknown cause. So the zero of these shifts is unsure by about that much, and those from the blank were mostly more negative than the measured ones.", "threshold_shift_of_all_cells_V": {"mean": -0.546, "standard_error": 0.064, "cells": 127, "mean_from_the_stack_with_no_layer": -0.279}, "r2SCAN": {"vacuum_step_hafnia_less_silica_eV": -1.918, "slab_gap_eV": 1.816, "highest_filled_state_shares": {"O": 0.93, "Si": 0.01, "Hf": 0.03, "Pm": 0.02, "Ce": 0.01}, "lowest_empty_state_shares": {"O": 0.03, "Si": 0.0, "Hf": 0.0, "Pm": 0.0, "Ce": 0.96}, "threshold_shift_V": 0.536, "largest_force_left_eV_per_angstrom": 0.047, "dopants": {"Ce": {"effective_coordination_number": 5.14, "oxygen_bond_angstrom": 2.263, "share_of_its_oxygens_on_Si": 0.54, "share_of_its_oxygens_on_Hf": 0.38}, "Pm": {"effective_coordination_number": 5.49, "oxygen_bond_angstrom": 2.383, "share_of_its_oxygens_on_Si": 0.44, "share_of_its_oxygens_on_Hf": 0.52}}, "Si_O_Si_bridges": 41, "oxygens_on_one_Si": 15, "O_O_bonds": 0}, "structure_from_the_learned_potentials": {"cell_angstrom": [10.5, 10.5, 29.0], "elements": "O O O O O O O O Si O Si O O O Si O Si O O Si O Si O O Si Si Si O O O Si O O O Si O Si O O O Si O O O O O O O O Si Si Si Si O Si O O O O Si O O Si O Si O Si O O O Si Si Hf O O Hf Hf O O O O Hf O O O O O Hf O Hf O O O O Hf O O Hf O Hf O Hf O O O O O O Hf O O O O Hf Hf Hf O Hf O O Hf O O O Hf O Hf O O O Hf Hf O O Hf O Hf O O O Hf O Hf O O O O O O Pm O Pm O O O O Ce Pm Ce O Pm O Pm Pm O", "tags": "001010101101101100101000000111100101010101101000101000101111001110101011212122221212212111121121211212122211222212112122112122122122112111121211111111111111111111111", "positions_angstrom": [[5.346, 7.885, 5.334], [6.791, 5.822, 5.735], [10.285, 3.439, 11.583], [0.037, 2.566, 6.55], [7.874, 7.795, 11.765], [3.437, 4.273, 7.969], [2.455, 4.59, 15.75], [1.665, 0.792, 5.582], [3.865, 8.781, 11.254], [5.828, 0.592, 9.772], [1.586, 2.216, 6.344], [7.454, 4.888, 9.914], [1.382, 7.525, 9.199], [2.336, 8.826, 7.08], [7.409, 0.762, 9.413], [1.643, 3.347, 9.702], [7.77, 0.373, 6.182], [4.191, 5.452, 5.71], [4.692, 9.563, 14.735], [1.474, 7.513, 7.557], [3.592, 10.378, 11.045], [8.383, 5.905, 6.004], [7.542, 0.557, 7.778], [5.347, 9.317, 7.53], [9.937, 8.491, 5.794], [5.214, 8.133, 8.645], [2.143, 9.734, 5.719], [8.127, 2.095, 13.163], [0.451, 9.861, 10.4], [4.08, 8.218, 9.751], [0.616, 4.307, 10.494], [5.153, 6.782, 7.73], [8.458, 3.424, 7.869], [3.633, 0.788, 16.288], [2.932, 2.97, 8.784], [9.275, 0.063, 13.885], [5.375, 6.476, 6.132], [8.087, 10.021, 10.284], [8.534, 5.994, 7.629], [2.764, 7.776, 11.883], [9.028, 3.075, 6.371], [6.942, 10.093, 13.442], [9.277, 7.891, 9.568], [8.937, 9.77, 5.883], [3.511, 7.268, 15.7], [9.098, 7.178, 5.257], [3.725, 9.862, 5.278], [1.899, 6.135, 6.777], [1.572, 5.425, 11.233], [8.52, 4.809, 8.739], [7.917, 8.387, 10.268], [2.922, 4.879, 6.538], [5.168, 9.394, 5.902], [10.449, 7.977, 7.248], [5.764, 8.986, 13.721], [0.84, 8.941, 5.015], [6.621, 8.042, 9.417], [0.195, 7.597, 11.669], [6.527, 7.679, 14.336], [1.501, 6.769, 12.156], [6.382, 10.398, 5.469], [2.355, 1.893, 7.73], [0.242, 8.306, 10.12], [3.969, 2.304, 9.799], [4.61, 1.112, 10.682], [8.192, 1.866, 5.674], [0.215, 0.027, 14.764], [2.261, 3.598, 5.746], [10.033, 4.926, 9.457], [8.988, 4.465, 5.519], [7.661, 0.903, 14.177], [5.135, 2.667, 13.377], [3.854, 2.44, 23.56], [6.711, 2.348, 17.967], [2.565, 4.193, 23.93], [2.119, 9.49, 19.208], [1.189, 4.192, 22.46], [0.066, 9.442, 22.164], [7.846, 5.935, 21.97], [7.841, 9.437, 21.969], [6.017, 1.869, 14.54], [3.851, 9.44, 23.561], [3.698, 3.018, 14.01], [5.32, 5.941, 22.162], [5.005, 7.69, 23.981], [6.356, 4.103, 20.343], [2.592, 9.44, 21.978], [7.528, 2.437, 19.738], [3.948, 8.543, 18.692], [1.954, 5.929, 19.643], [5.77, 4.088, 12.903], [7.81, 7.689, 23.922], [9.288, 7.652, 20.586], [1.605, 6.336, 13.685], [1.188, 7.693, 22.462], [10.354, 0.435, 16.29], [2.56, 0.69, 23.932], [5.535, 9.618, 19.408], [4.238, 3.08, 17.271], [3.856, 5.94, 23.558], [1.155, 0.669, 20.326], [6.44, 4.192, 22.455], [6.36, 0.824, 20.357], [10.251, 7.693, 23.985], [5.007, 4.191, 23.983], [2.562, 7.693, 23.933], [7.684, 9.439, 18.845], [1.51, 2.447, 18.1], [9.099, 9.44, 23.553], [2.596, 5.944, 21.977], [0.069, 2.442, 22.164], [5.315, 9.442, 22.165], [5.335, 5.091, 15.574], [9.101, 2.441, 23.554], [8.845, 9.934, 17.154], [3.916, 9.086, 16.564], [5.002, 0.691, 23.985], [3.944, 5.158, 17.084], [7.809, 0.693, 23.918], [10.249, 0.691, 23.982], [5.602, 1.477, 16.56], [1.415, 4.023, 20.366], [7.812, 4.193, 23.931], [1.62, 7.816, 20.286], [6.432, 0.692, 22.453], [7.843, 2.449, 21.97], [9.191, 9.511, 20.16], [0.072, 5.943, 22.169], [10.254, 4.19, 23.984], [7.631, 0.678, 15.848], [1.186, 0.692, 22.46], [9.101, 5.939, 23.556], [1.194, 1.181, 14.209], [7.629, 5.898, 18.697], [6.435, 7.692, 22.452], [10.365, 9.4, 18.581], [5.775, 5.969, 19.587], [9.114, 1.164, 19.475], [6.063, 7.785, 20.357], [2.594, 2.438, 21.978], [9.087, 5.793, 19.973], [5.317, 2.442, 22.164], [0.282, 2.39, 19.61], [3.921, 5.013, 19.363], [5.395, 6.481, 17.731], [9.176, 3.704, 19.866], [2.4, 6.281, 17.796], [8.845, 6.135, 14.279], [3.767, 0.316, 19.578], [1.174, 7.105, 15.992], [8.153, 1.973, 10.171], [7.928, 4.156, 11.96], [0.555, 8.948, 14.549], [2.036, 9.217, 17.188], [0.124, 5.881, 18.826], [5.119, 8.594, 12.263], [8.864, 8.029, 13.652], [7.205, 6.298, 16.215], [2.305, 2.377, 15.837], [5.122, 1.692, 12.086], [3.951, 5.544, 13.885], [8.72, 8.297, 16.145], [9.891, 1.084, 11.536], [3.679, 2.566, 19.718], [5.614, 10.107, 17.423]]}, "structure_after_r2SCAN": {"cell_angstrom": [10.5, 10.5, 29.0], "elements": "O O O O O O O O Si O Si O O O Si O Si O O Si O Si O O Si Si Si O O O Si O O O Si O Si O O O Si O O O O O O O O Si Si Si Si O Si O O O O Si O O Si O Si O Si O O O Si Si Hf O O Hf Hf O O O O Hf O O O O O Hf O Hf O O O O Hf O O Hf O Hf O Hf O O O O O O Hf O O O O Hf Hf Hf O Hf O O Hf O O O Hf O Hf O O O Hf Hf O O Hf O Hf O O O Hf O Hf O O O O O O Pm O Pm O O O O Ce Pm Ce O Pm O Pm Pm O", "tags": "001010101101101100101000000111100101010101101000101000101111001110101011212122221212212111121121211212122211222212112122112122122122112111121211111111111111111111111", "positions_angstrom": [[5.346, 7.885, 5.334], [6.791, 5.822, 5.735], [10.26, 3.355, 11.543], [0.037, 2.566, 6.55], [7.884, 7.782, 11.71], [3.437, 4.273, 7.969], [2.513, 4.47, 15.536], [1.665, 0.792, 5.582], [3.826, 8.738, 11.188], [5.792, 0.522, 9.68], [1.586, 2.216, 6.344], [7.417, 4.894, 9.87], [1.378, 7.516, 9.197], [2.336, 8.826, 7.08], [7.374, 0.754, 9.395], [1.618, 3.292, 9.677], [7.77, 0.373, 6.182], [4.191, 5.452, 5.71], [4.772, 9.508, 14.592], [1.474, 7.513, 7.557], [3.535, 10.329, 10.955], [8.383, 5.905, 6.004], [7.542, 0.557, 7.778], [5.347, 9.317, 7.53], [9.937, 8.491, 5.794], [5.214, 8.133, 8.645], [2.143, 9.734, 5.719], [8.183, 1.955, 13.025], [0.431, 9.815, 10.467], [4.036, 8.16, 9.699], [0.599, 4.243, 10.475], [5.153, 6.782, 7.73], [8.458, 3.424, 7.869], [3.639, 0.622, 16.138], [2.932, 2.97, 8.784], [9.349, -0.074, 13.674], [5.375, 6.476, 6.132], [8.102, 10.044, 10.271], [8.534, 5.994, 7.629], [2.747, 7.731, 11.85], [9.028, 3.075, 6.371], [7.01, 9.955, 13.297], [9.272, 7.9, 9.525], [8.937, 9.77, 5.883], [3.583, 7.1, 15.394], [9.098, 7.178, 5.257], [3.725, 9.862, 5.278], [1.899, 6.135, 6.777], [1.601, 5.346, 11.17], [8.52, 4.809, 8.739], [7.924, 8.402, 10.235], [2.922, 4.879, 6.538], [5.168, 9.394, 5.902], [10.449, 7.977, 7.248], [5.808, 8.876, 13.569], [0.84, 8.941, 5.015], [6.614, 8.074, 9.413], [0.178, 7.487, 11.621], [6.522, 7.556, 14.192], [1.512, 6.691, 12.08], [6.382, 10.398, 5.469], [2.355, 1.893, 7.73], [0.23, 8.276, 10.113], [3.973, 2.302, 9.798], [4.579, 1.036, 10.597], [8.192, 1.866, 5.674], [0.282, -0.143, 14.561], [2.261, 3.598, 5.746], [10.016, 4.911, 9.474], [8.988, 4.465, 5.519], [7.715, 0.76, 14.014], [5.178, 2.546, 13.236], [3.915, 2.329, 23.259], [6.722, 2.232, 17.697], [2.626, 4.082, 23.629], [2.18, 9.374, 18.932], [1.25, 4.081, 22.16], [0.128, 9.331, 21.863], [7.907, 5.824, 21.669], [7.902, 9.326, 21.668], [6.074, 1.765, 14.389], [3.912, 9.329, 23.26], [3.72, 2.873, 13.843], [5.381, 5.83, 21.862], [5.066, 7.579, 23.68], [6.472, 4.028, 20.043], [2.654, 9.329, 21.677], [7.559, 2.326, 19.444], [3.987, 8.427, 18.511], [2.016, 5.82, 19.369], [5.772, 3.969, 12.727], [7.872, 7.578, 23.621], [9.356, 7.515, 20.312], [1.605, 6.198, 13.59], [1.249, 7.582, 22.161], [10.427, 0.318, 16.071], [2.621, 0.579, 23.631], [5.599, 9.514, 19.171], [4.237, 2.917, 17.049], [3.918, 5.829, 23.257], [1.17, 0.547, 20.044], [6.501, 4.081, 22.154], [6.435, 0.716, 20.075], [10.312, 7.582, 23.684], [5.068, 4.08, 23.682], [2.624, 7.582, 23.633], [7.763, 9.33, 18.642], [1.586, 2.31, 17.878], [9.16, 9.329, 23.252], [2.657, 5.833, 21.676], [0.13, 2.332, 21.863], [5.376, 9.331, 21.864], [5.377, 4.928, 15.352], [9.162, 2.33, 23.253], [8.89, 9.821, 16.955], [3.997, 8.85, 16.358], [5.064, 0.58, 23.684], [4.015, 5.005, 16.845], [7.87, 0.582, 23.617], [10.31, 0.58, 23.681], [5.617, 1.291, 16.352], [1.487, 3.895, 20.063], [7.873, 4.083, 23.63], [1.659, 7.702, 20.007], [6.493, 0.581, 22.152], [7.904, 2.338, 21.669], [9.296, 9.372, 19.911], [0.133, 5.832, 21.868], [10.315, 4.079, 23.683], [7.695, 0.546, 15.664], [1.247, 0.581, 22.159], [9.162, 5.828, 23.255], [1.281, 0.973, 13.968], [7.687, 5.795, 18.323], [6.496, 7.581, 22.151], [10.446, 9.269, 18.326], [5.84, 5.867, 19.277], [9.153, 1.065, 19.076], [6.133, 7.659, 20.068], [2.656, 2.327, 21.677], [9.124, 5.68, 19.628], [5.378, 2.331, 21.864], [0.288, 2.265, 19.343], [4.001, 4.862, 19.097], [5.404, 6.439, 17.451], [9.23, 3.598, 19.604], [2.507, 6.193, 17.554], [8.839, 5.98, 14.213], [3.824, 0.244, 19.283], [1.302, 6.952, 15.766], [8.064, 1.987, 10.184], [7.88, 3.917, 11.765], [0.574, 8.764, 14.408], [2.106, 8.992, 16.913], [0.192, 5.756, 18.527], [5.125, 8.551, 12.126], [8.912, 7.897, 13.558], [7.203, 6.193, 15.943], [2.333, 2.194, 15.618], [5.179, 1.523, 11.998], [3.9, 5.3, 13.734], [8.694, 8.177, 15.968], [9.838, 1.034, 11.477], [3.548, 2.468, 19.358], [5.695, 9.923, 17.193]]}, "notes_on_the_results": {"known_limit": "Where our DFT code holds a lanthanide's 4f shell in the core, it uses pslibrary's PAW files with an added f projector. That projector was set by agreement with VASP, so a repeat in VASP isn't wholly independent. "}, "run_times": ["melt and quench of 2 cells with the learned potential PET-MAD, 64 runs (165 atoms): 2,588 to 6,067 s each on 4 vCPUs (AMD EPYC, Intel Xeon).", "r²SCAN relaxation in our DFT code, 128 runs (165 atoms): 529 to 2,604 s each on 16 vCPUs (AMD EPYC, Intel Xeon).", "HSE06 single point in our DFT code, 4 runs (165 atoms): 817 to 1,322 s each on 16 vCPUs (AMD EPYC, Intel Xeon)."]}